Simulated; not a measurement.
{"formula": "IrTe6Br3", "space_group": "R-3c", "property": "point defect", "of": {"defect": "S on Br's site"}, "method": {"name": "HSE06 supercell at one k-point, with the atoms held where r²SCAN+rVV10 left them after a search in PBEsol, and corrected for its size", "program": "VASP 6.6.1, with our DFT code for the band gap and the permittivities, and pydefect 0.10.1 for the correction", "known_error": "Only two deep acceptors' levels were checked, which were 0.06 and 0.13 eV deeper than measured; it binds localised holes less deeply than our study in r²SCAN, by up to 2 eV in the widest gaps."}, "notes": ["Charges from +1 to −1 were calculated, in a supercell of 60 atoms whose images lie 9.8 Å apart. There, at one mean-value k-point, away from Γ, VASP relaxed ten defect structures with PBEsol, and then, with r²SCAN+rVV10, the best at each charge that the defect held. A relaxation stops, often at its first step in the second functional, once it is predicted to gain under 4 meV more in the first or 8 meV in the second, and that gain is counted. One that runs out of steps may have up to 50 meV left. The size correction (after Kumagai and Oba) uses a static permittivity of 13 to 44 by axis.", "Only the nearest neighbours are listed, so longer bonds may be left out.", "The remaining notes are on the crystal's structure and ground state.", "In our tests on compounds of Rh, Ir, Pd, Pt or Au with oxygen or a halogen, the gap in r²SCAN+rVV10 was typically 30 to 50% narrower than HSE06's, which may itself be too wide.", "With spin–orbit coupling a gap in r²SCAN+rVV10 is usually too narrow, so it needn't be nearer the real one than the gap without."], "caution": "Some of these results are doubtful; see the notes after them.", "structure": {"cell": {"a": 14.773, "c": 9.832}, "sites": [["Ir", "6a", 0, 0, 0.25], ["Te", "36f", 0.0746, 0.1715, 0.0951], ["Br", "18e", 0.7296, 0, 0.25]], "relaxed_in": "r²SCAN+rVV10", "starting_structure": "a calculated one from the Materials Project"}, "values": {"host_band_gap_eV": 1.67, "stable_charges": [1, 0, -1], "further_charges_may_be_stable": true, "transition_levels": [{"charges": "+1/0", "above_valence_band_eV": 0.05, "below_conduction_band_eV": 1.61}, {"charges": "0/-1", "above_valence_band_eV": 0.52, "below_conduction_band_eV": 1.15}]}, "ground_state": {"method": "r²SCAN+rVV10", "program": "our DFT code", "energy_above_hull_meV_per_atom": 0, "magnetic_order": "none"}, "notes_on_the_results": {"notes": ["VASP then ran HSE06 on three of the defect's structures and on the perfect cell, with the atoms held. Those are the states that were stable in r²SCAN or might become so, and the hybrid hasn't tested any other charge. The valence-band top is the perfect cell's highest level, moved by r²SCAN's step from its k-point to the true top, and the gap of 1.7 eV is HSE06's by our DFT code. These values leave out spin–orbit coupling, which narrows the ground state's gap by 0.32 eV.", "As the Fermi level rises through the gap, the defect's charge goes from +1 to 0, then −1. (+1/0) lies 0.05 eV above the valence-band top and 1.61 eV below the conduction-band bottom. (0/−1) lies 0.52 eV above the valence-band top and 1.15 eV below the conduction-band bottom.", "Counting from the valence-band top, the study from r²SCAN+rVV10's energies, in the same gap, has (0/−1) at 0.55 eV. That study's energy at a charge of 0 isn't plain r²SCAN's, whose self-interaction tends to spread a carrier. The trapped hole's energy is taken from its orbital, as calculated in the same structure without that carrier.", "At a charge of −1, it has 2 Te at 2.53 Å, where Br had 2 Te at 2.93 Å. At a charge of 0, with one unpaired electron and 49% of the atoms' spin on one Te, it has 2 Te at 2.40 to 2.65 Å, where Br had 2 Te at 2.93 Å, and lies 0.3 Å off the site. At a charge of +1, it has 1 Br at 2.22 Å and 1 Te at 2.74 Å, where Br had 2 Te at 2.93 Å (of which 1 Te is now 3.40 Å away), and lies 0.7 Å off the site, and one Br atom has moved 0.9 Å towards the defect's site.", "With self-interaction taken out, the study in r²SCAN traps a hole 0.55 eV from the valence-band top, at a charge of 0. Methods can differ by half an eV or more on such a carrier, even on one structure.", "No starting structure put a second hole into the first one's distortion, so a state with two may lie lower than any here, which would deepen its level or add one.", "The level (+1/0) lies so near the valence-band top that the charge +1 may not be stable.", "The remaining notes are on the crystal's structure and ground state.", "The ground state's band edges weren't searched for again with spin–orbit coupling, so its gap with that may be too wide."]}, "run_times": {"this_property": ["Our DFT code, r²SCAN single point, 2 runs (20 atoms): 15 s (3×3×3 k-mesh) and 26 s (4×4×4 k-mesh) on 4 vCPUs (AMD EPYC).", "Our DFT code, r²SCAN single point with band energies, 2 runs (20 atoms, 3×3×3 k-mesh): 13 s (bands at 21 k-points) and 18 s (bands at 37 k-points) on 16 vCPUs (AMD EPYC).", "Our DFT code, r²SCAN single point with band energies (20 atoms, 28 k-points, bands at 4 k-points): 24 s on 4 vCPUs (AMD EPYC).", "Our DFT code, HSE06 single point with band energies (20 atoms, 3×3×3 k-mesh, bands at 2 k-points): 3.2 min on 16 vCPUs (AMD EPYC).", "Our DFT code, r²SCAN DFPT Γ-point phonons, permittivity and Born charges with their ground state (20 atoms, 54 k-points, further k-points of its own for the field's response): 4.2 min on 16 vCPUs (AMD EPYC).", "Our DFT code, r²SCAN DFPT Γ-point phonons with their ground state (20 atoms, 175 k-points): 4.8 min on 16 vCPUs (AMD EPYC).", "pydefect, finite-size charge corrections, 36 runs: 2 to 6 s each on 4 vCPUs (AMD EPYC), summing to 2.4 min.", "Its runs, timed or not, include those on the perfect crystal, and the semilocal search for the defect's structures."]}}